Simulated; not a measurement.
{"formula": "NiPd2Au", "space_group": "R-3m", "property": "plasma frequency and Fermi velocity", "method": {"name": "r²SCAN", "program": "The DFT code and BoltzTraP2 26.3.1", "known_error": "In our tests on 28 metals, its plasma frequencies missed the measured ones by 13% in the median and were mostly too high, most of all in the magnets Fe and FeSn, at 1.7 and 2.6 times the measured."}, "notes": ["BoltzTraP2 interpolated the bands from 338 irreducible k-points. The sums over the Fermi surface are at 300 K, without spin–orbit coupling. The plasma frequency is Drude's, unscreened. All electrons are taken to have one mean free path λ, which isn't calculated. Correlations that make electrons heavier are left out.", "These are the figures of the magnetic order that is given, and can change much with that order.", "The remaining notes are on the crystal's structure and ground state.", "r²SCAN can give a metal moments that are too large, or that the real one lacks, and can choose the wrong order."], "values": {"plasma_frequency_eV": 6.31, "rms_fermi_velocity_1e5_m_per_s": 6.77, "resistivity_times_mean_free_path_1e-16_ohm_m2": 9.48, "lowest_plasma_frequency_eV": 5.13, "highest_plasma_frequency_eV": 6.82, "resistivity_times_mean_free_path_along_best_axis_1e-16_ohm_m2": 7.92, "resistivity_times_mean_free_path_along_worst_axis_1e-16_ohm_m2": 15.6, "spin_polarisation_of_current_percent": 23}, "structure": {"cell": {"a": 2.784, "c": 26.47}, "sites": [["Ni", "3a", 0, 0, 0], ["Pd", "6c", 0, 0, 0.2576], ["Au", "3b", 0, 0, 0.5]], "relaxed_in": "r²SCAN", "starting_structure": "a calculated one from the Alexandria database"}, "ground_state": {"method": "r²SCAN", "program": "dft", "energy_above_hull_meV_per_atom": 41, "magnetic_order": "ferromagnetic"}, "notes_on_the_results": {"notes": ["The plasma frequency is 6.82 eV in the ab plane and 5.13 along c, with a root mean square of 6.31.", "The resistivity times λ is 7.92 × 10⁻¹⁶ Ω m² in the ab plane and 15.6 along c, with a harmonic mean of 9.48.", "The mean plasma frequency is 4.94 eV for the majority spin and 3.93 eV for the minority spin, which add in squares. In these sums the two spins have 0.14 and 0.36 states per eV and atom, with root-mean-square velocities of 10.0 and 4.96 × 10⁵ m/s. With one relaxation time, the current's spin polarisation is 23%, in favour of the majority spin."]}, "run_times": {"this_property": ["r²SCAN single point with band energies, 3 runs (4 atoms, 3,456 k-points, spin-polarised): from 26 s (bands at 140 k-points) to 32 s (bands at 338 k-points) on 16 vCPUs (Intel Xeon), summing to 86 s.", "BoltzTraP2, band interpolation and Boltzmann transport, 2 runs (4 atoms, 12 bands): 15 s (338 irreducible k-points) and 18 s (140 irreducible k-points) on 4 vCPUs (AMD EPYC).", "Together these used 25 vCPU-minutes."]}}